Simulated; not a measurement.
{"material": "amorphous Sc₀.₉Si₀.₁O₁.₅₅ on 3C-SiC", "family": "amorphous insulators on silicon, germanium and other cubic channels", "design": {"channel": "3C-SiC", "host": "Sc", "guest": "Si", "share": 0.1, "nitrogen": 0}, "what": "one periodic stack of amorphous Sc₀.₉Si₀.₁O₁.₅₅ and 3C-SiC(001), with two interfaces", "formula": "Sc30C60O71Si73", "method": "A stack is periodic, with two abrupt interfaces on 3C-SiC(001), and has no native oxide, interlayer, hydrogen or fixed charge. Both of the channel's faces end in Si. The insulator has just enough extra anions to take the electrons of the faces' cut bonds. The insulator was melted and quenched between the faces by the learned potential PET-MAD, with every mass set to 25 u, under restraints that keep the channel whole, its back bonds free of anions, the anions apart and the film unpolarised. Then r²SCAN relaxed it for up to about eight steps at one k-point, with the channel's inner planes held, and lined up the two sides by the potentials at their atoms. The insulator's edges are medians over 6 cells of the glass alone, which PET-MAD quenched and r²SCAN relaxed. They are from PBE0 with 1/ε∞ of exact exchange, in one snapshot of PET-MAD's zero-point and 300 K vibrations. The channel's edges are HSE06's at r²SCAN's lattice, with the valence edge raised as spin–orbit coupling raises r²SCAN's. The code is our DFT code, but for the channel's lattice and spin–orbit shift and the glass's ε∞, which are VASP's.", "check_against_measurements": {"summary": "This method failed its check, against internal photoemission from one group on 12 channels and photoemission from seven groups on silicon. Between channels, a change in the insulator's conduction edge over the channel's valence edge was 0.68 eV off (root mean square), where 0.5 was allowed and predicting no change gives 0.70. A change of insulator was 0.69 eV off for electrons, against 0.64, and 0.87 for holes, against 0.92. Without silica, both were about twice as far off as predicting no change. Against internal photoemission, the conduction edges of insulators other than silica lay 0.5 eV too low on silicon, on average, and 0.5 eV too high on germanium. Barriers for holes were 0.7 eV too high on average, and Al₂O₃'s and HfO₂'s on silicon 0.9 to 2.3 eV too high. Nine of the alloy channels weren't compared, SiGe among them. The channel's gap, which the barrier for electrons subtracts, is unchecked, as are the density, the permittivity and the bonds.", "properties": {}}, "caveats": ["The potential feels no long-range field, and it sets where the ions near the interface end up, and so the interface's dipole. Melting eight pairs again in r²SCAN moved their mean barriers by up to 0.7 eV, and the standard errors leave that out.", "A stack has a gap if r²SCAN gives it over 0.3 eV at its one k-point. The others are averaged in, and the mean is unsound if they are the majority.", "By our own rule, a cell is partly crystallised if its cations' strongest Bragg peak is over half a perfect crystal's. Glassy ones have 0.15 to 0.4 of it, and some lie between.", "The hybrid's gaps of these glasses can miss those of real films by about 2 eV either way. Silica's is 9.9 eV against a measured 8.9 (Afanas'ev and Stesmans, 2000)."], "this_stack": {"electron_barrier_ev": 2.93, "hole_barrier_ev": 1.013, "r2scan_gap_at_one_k_point_ev": 2.654}, "mean_of_all_stacks": {"electron_barrier_ev": 2.749, "hole_barrier_ev": 1.195, "percent_with_a_gap": 100.0}, "partly_crystallised": false, "strongest_bragg_peak_of_the_cations": 0.3, "mean_atom_of_the_channel_faces": {"bonds_to_insulator_anions": 2.1, "bonds_to_insulator_cations": 0.0, "bonds_along_the_face": 0.0, "share_with_under_four_bonds": 0.0}, "largest_force_left_ev_angstrom": 0.108, "quench_ps": 13.8, "structure_from_learned_potential": {"lattice_angstrom": [[8.708, 4.354, 0.0], [-4.354, 8.708, 0.0], [0.0, 0.0, 32.784]], "sites_fractional": [["Si", 0.0121, 0.0037, 0.3936], ["Si", 0.2946, 0.0964, 0.3945], ["Si", 0.1939, 0.3941, 0.3945], ["Si", 0.4955, 0.5104, 0.4087], ["Si", 0.3697, 0.8034, 0.4016], ["Si", 0.727, 0.9007, 0.4019], ["Si", 0.5914, 0.2143, 0.4077], ["Si", 0.9041, 0.2988, 0.3944], ["Si", 0.8024, 0.5992, 0.3929], ["Si", 0.0821, 0.6908, 0.3917], ["C", 0.2459, 0.2462, 0.3631], ["C", 0.3442, 0.9456, 0.3642], ["C", 0.4464, 0.6553, 0.3708], ["C", 0.5471, 0.3554, 0.3696], ["C", 0.6509, 0.0509, 0.3715], ["C", 0.7542, 0.7548, 0.3645], ["C", 0.851, 0.4476, 0.3627], ["C", 0.9539, 0.1504, 0.3629], ["C", 0.0466, 0.8487, 0.3624], ["C", 0.1465, 0.5448, 0.3627], ["Si", 0.1004, 0.1996, 0.3297], ["Si", 0.1993, 0.8981, 0.3302], ["Si", 0.3023, 0.6004, 0.3326], ["Si", 0.403, 0.3017, 0.3332], ["Si", 0.5022, 0.9992, 0.3341], ["Si", 0.5968, 0.7023, 0.3337], ["Si", 0.6938, 0.3985, 0.3329], ["Si", 0.7962, 0.0999, 0.3329], ["Si", 0.8977, 0.8013, 0.3299], ["Si", 0.9981, 0.4976, 0.3297], ["C", 0.15, 0.05, 0.2988], ["C", 0.45, 0.15, 0.2988], ["C", 0.35, 0.45, 0.2988], ["C", 0.65, 0.55, 0.2988], ["C", 0.55, 0.85, 0.2988], ["C", 0.85, 0.95, 0.2988], ["C", 0.75, 0.25, 0.2988], ["C", 0.05, 0.35, 0.2988], ["C", 0.95, 0.65, 0.2988], ["C", 0.25, 0.75, 0.2988], ["Si", 0.0, 0.0, 0.2656], ["Si", 0.3, 0.1, 0.2656], ["Si", 0.2, 0.4, 0.2656], ["Si", 0.5, 0.5, 0.2656], ["Si", 0.4, 0.8, 0.2656], ["Si", 0.7, 0.9, 0.2656], ["Si", 0.6, 0.2, 0.2656], ["Si", 0.9, 0.3, 0.2656], ["Si", 0.8, 0.6, 0.2656], ["Si", 0.1, 0.7, 0.2656], ["C", 0.25, 0.25, 0.2324], ["C", 0.35, 0.95, 0.2324], ["C", 0.45, 0.65, 0.2324], ["C", 0.55, 0.35, 0.2324], ["C", 0.65, 0.05, 0.2324], ["C", 0.75, 0.75, 0.2324], ["C", 0.85, 0.45, 0.2324], ["C", 0.95, 0.15, 0.2324], ["C", 0.05, 0.85, 0.2324], ["C", 0.15, 0.55, 0.2324], ["Si", 0.1, 0.2, 0.1992], ["Si", 0.2, 0.9, 0.1992], ["Si", 0.3, 0.6, 0.1992], ["Si", 0.4, 0.3, 0.1992], ["Si", 0.5, 1.0, 0.1992], ["Si", 0.6, 0.7, 0.1992], ["Si", 0.7, 0.4, 0.1992], ["Si", 0.8, 0.1, 0.1992], ["Si", 0.9, 0.8, 0.1992], ["Si", 1.0, 0.5, 0.1992], ["C", 0.15, 0.05, 0.166], ["C", 0.45, 0.15, 0.166], ["C", 0.35, 0.45, 0.166], ["C", 0.65, 0.55, 0.166], ["C", 0.55, 0.85, 0.166], ["C", 0.85, 0.95, 0.166], ["C", 0.75, 0.25, 0.166], ["C", 0.05, 0.35, 0.166], ["C", 0.95, 0.65, 0.166], ["C", 0.25, 0.75, 0.166], ["Si", 0.0, 0.0, 0.1328], ["Si", 0.3, 0.1, 0.1328], ["Si", 0.2, 0.4, 0.1328], ["Si", 0.5, 0.5, 0.1328], ["Si", 0.4, 0.8, 0.1328], ["Si", 0.7, 0.9, 0.1328], ["Si", 0.6, 0.2, 0.1328], ["Si", 0.9, 0.3, 0.1328], ["Si", 0.8, 0.6, 0.1328], ["Si", 0.1, 0.7, 0.1328], ["C", 0.25, 0.25, 0.0996], ["C", 0.35, 0.95, 0.0996], ["C", 0.45, 0.65, 0.0996], ["C", 0.55, 0.35, 0.0996], ["C", 0.65, 0.05, 0.0996], ["C", 0.75, 0.75, 0.0996], ["C", 0.85, 0.45, 0.0996], ["C", 0.95, 0.15, 0.0996], ["C", 0.05, 0.85, 0.0996], ["C", 0.15, 0.55, 0.0996], ["Si", 0.1, 0.1993, 0.0665], ["Si", 0.1997, 0.9017, 0.0666], ["Si", 0.2984, 0.6038, 0.067], ["Si", 0.3992, 0.3039, 0.0665], ["Si", 0.5035, 0.0033, 0.0649], ["Si", 0.601, 0.7021, 0.067], ["Si", 0.6992, 0.3986, 0.0667], ["Si", 0.7951, 0.0967, 0.064], ["Si", 0.8991, 0.798, 0.0656], ["Si", 0.0018, 0.4974, 0.067], ["C", 0.1499, 0.0497, 0.0322], ["C", 0.4511, 0.158, 0.0314], ["C", 0.3471, 0.4567, 0.0338], ["C", 0.6509, 0.5515, 0.0349], ["C", 0.5538, 0.8504, 0.0316], ["C", 0.8447, 0.9433, 0.0291], ["C", 0.7445, 0.2497, 0.0306], ["C", 0.0506, 0.3477, 0.033], ["C", 0.954, 0.645, 0.0338], ["C", 0.2499, 0.7547, 0.0326], ["Si", 0.9995, 0.9962, 0.9996], ["Si", 0.2986, 0.1085, 0.001], ["Si", 0.1994, 0.4036, 0.0009], ["Si", 0.4951, 0.5217, 0.003], ["Si", 0.4003, 0.8072, 0.001], ["Si", 0.7039, 0.8618, 0.9928], ["Si", 0.5866, 0.237, 0.9951], ["Si", 0.9016, 0.2924, 0.0005], ["Si", 0.8073, 0.58, 0.0026], ["Si", 0.1001, 0.6994, 0.0006], ["O", 0.9528, 0.0233, 0.5432], ["O", 0.6481, 0.9096, 0.9493], ["Sc", 0.5087, 0.0205, 0.9219], ["Sc", 0.8777, 0.8144, 0.642], ["Sc", 0.4172, 0.7763, 0.5769], ["O", 0.4546, 0.0575, 0.8665], ["O", 0.3969, 0.6654, 0.6326], ["Sc", 0.9273, 0.1505, 0.6029], ["O", 0.6698, 0.5585, 0.4194], ["O", 0.0205, 0.5214, 0.5397], ["O", 0.7214, 0.1218, 0.5979], ["O", 0.5005, 0.058, 0.6881], ["O", 0.9958, 0.437, 0.7172], ["O", 0.7764, 0.2509, 0.4229], ["O", 0.3324, 0.3, 0.7811], ["O", 0.3515, 0.1732, 0.6236], ["Sc", 0.8466, 0.9292, 0.4897], ["O", 0.2874, 0.8566, 0.6816], ["O", 0.2977, 0.0158, 0.7699], ["O", 0.3022, 0.2088, 0.4947], ["Sc", 0.4047, 0.383, 0.487], ["O", 0.0281, 0.8772, 0.7335], ["O", 0.1821, 0.4656, 0.631], ["Sc", 0.4158, 0.0299, 0.49], ["O", 0.1717, 0.5556, 0.4785], ["O", 0.9389, 0.2534, 0.6578], ["O", 0.9468, 0.6387, 0.4195], ["Si", 0.5847, 0.4637, 0.5669], ["O", 0.4872, 0.4053, 0.6045], ["O", 0.2498, 0.2548, 0.977], ["Sc", 0.1085, 0.1615, 0.5181], ["O", 0.0067, 0.725, 0.5925], ["O", 0.7896, 0.9368, 0.6836], ["Sc", 0.4091, 0.1233, 0.8117], ["O", 0.5667, 0.3512, 0.5296], ["Sc", 0.4956, 0.8286, 0.6666], ["Sc", 0.6553, 0.0213, 0.7286], ["O", 0.2385, 0.8682, 0.5999], ["O", 0.7864, 0.6271, 0.7413], ["O", 0.3295, 0.3821, 0.7005], ["O", 0.5767, 0.8206, 0.7312], ["O", 0.6973, 0.0746, 0.5043], ["O", 0.0134, 0.6865, 0.6714], ["O", 0.1112, 0.2177, 0.5764], ["Si", 0.6355, 0.664, 0.7255], ["O", 0.2149, 0.7407, 0.4177], ["O", 0.4708, 0.5672, 0.458], ["Sc", 0.9629, 0.0432, 0.7004], ["O", 0.6784, 0.8383, 0.445], ["O", 0.7662, 0.7129, 0.976], ["O", 0.8806, 0.9613, 0.4223], ["Sc", 0.9904, 0.6471, 0.7294], ["O", 0.1506, 0.5513, 0.9772], ["Sc", 0.2241, 0.853, 0.7408], ["Sc", 0.4929, 0.4862, 0.6645], ["O", 0.7815, 0.526, 0.4947], ["O", 0.046, 0.3557, 0.4196], ["O", 0.7525, 0.7924, 0.5221], ["Si", 0.1783, 0.5532, 0.5285], ["O", 0.173, 0.1389, 0.6949], ["O", 0.5655, 0.2901, 0.4538], ["O", 0.3315, 0.4227, 0.4205], ["O", 0.0133, 0.9909, 0.6353], ["O", 0.4466, 0.6627, 0.9771], ["Sc", 0.2333, 0.0172, 0.6436], ["O", 0.5944, 0.1649, 0.9519], ["O", 0.0187, 0.805, 0.4945], ["O", 0.0528, 0.8476, 0.9766], ["O", 0.8221, 0.159, 0.7299], ["O", 0.1966, 0.6449, 0.7521], ["Sc", 0.5558, 0.1608, 0.6357], ["O", 0.7472, 0.7882, 0.5981], ["O", 0.3989, 0.862, 0.4477], ["O", 0.7419, 0.4756, 0.5819], ["Sc", 0.1227, 0.3459, 0.6795], ["O", 0.5149, 0.5539, 0.7379], ["Sc", 0.1756, 0.6824, 0.6341], ["Sc", 0.8143, 0.3341, 0.7011], ["O", 0.2225, 0.9689, 0.5104], ["O", 0.5365, 0.6128, 0.547], ["Sc", 0.0889, 0.87, 0.5565], ["Sc", 0.2119, 0.784, 0.4802], ["Sc", 0.362, 0.1716, 0.7292], ["O", 0.5436, 0.1285, 0.7673], ["O", 0.4323, 0.126, 0.4208], ["Sc", 0.7271, 0.2711, 0.4942], ["O", 0.5407, 0.3899, 0.9767], ["O", 0.6275, 0.6494, 0.6748], ["O", 0.9519, 0.1459, 0.9766], ["O", 0.2887, 0.4382, 0.5406], ["Sc", 0.3315, 0.4827, 0.7543], ["Sc", 0.9692, 0.4748, 0.4797], ["Sc", 0.6337, 0.6668, 0.4845], ["O", 0.151, 0.048, 0.4197], ["Sc", 0.2765, 0.3357, 0.5941], ["O", 0.2416, 0.7033, 0.5397], ["Sc", 0.8399, 0.6395, 0.5603], ["Sc", 0.6675, 0.9487, 0.565], ["O", 0.3567, 0.9606, 0.974], ["O", 0.5168, 0.9278, 0.6137], ["O", 0.9473, 0.2763, 0.4943], ["O", 0.8546, 0.4388, 0.9771], ["O", 0.6257, 0.3261, 0.6729], ["O", 0.4886, 0.9066, 0.5332]]}, "structure_after_r2scan": {"lattice_angstrom": [[8.708, 4.354, 0.0], [-4.354, 8.708, 0.0], [0.0, 0.0, 32.784]], "sites_fractional": [["Si", 0.0137, 0.0035, 0.3937], ["Si", 0.2949, 0.0965, 0.3945], ["Si", 0.1979, 0.3952, 0.3948], ["Si", 0.4981, 0.5117, 0.409], ["Si", 0.372, 0.8038, 0.4017], ["Si", 0.7293, 0.8993, 0.4028], ["Si", 0.5925, 0.2121, 0.4081], ["Si", 0.9083, 0.2994, 0.395], ["Si", 0.8057, 0.5989, 0.3934], ["Si", 0.0848, 0.6919, 0.3919], ["C", 0.2471, 0.2469, 0.3632], ["C", 0.3449, 0.9456, 0.3643], ["C", 0.4482, 0.6563, 0.371], ["C", 0.5497, 0.3551, 0.3702], ["C", 0.6527, 0.0496, 0.3722], ["C", 0.7558, 0.7545, 0.3649], ["C", 0.8537, 0.4476, 0.3631], ["C", 0.9556, 0.1505, 0.3631], ["C", 0.0482, 0.849, 0.3624], ["C", 0.1486, 0.5456, 0.3628], ["Si", 0.1013, 0.2, 0.33], ["Si", 0.2002, 0.8982, 0.3303], ["Si", 0.3034, 0.6011, 0.3329], ["Si", 0.4044, 0.3018, 0.3337], ["Si", 0.5028, 0.999, 0.3344], ["Si", 0.5983, 0.7025, 0.3341], ["Si", 0.6958, 0.3986, 0.3334], ["Si", 0.7975, 0.0997, 0.3334], ["Si", 0.8985, 0.8015, 0.3302], ["Si", 0.9998, 0.4979, 0.33], ["C", 0.15, 0.05, 0.2988], ["C", 0.45, 0.15, 0.2988], ["C", 0.35, 0.45, 0.2988], ["C", 0.65, 0.55, 0.2988], ["C", 0.55, 0.85, 0.2988], ["C", 0.85, 0.95, 0.2988], ["C", 0.75, 0.25, 0.2988], ["C", 0.05, 0.35, 0.2988], ["C", 0.95, 0.65, 0.2988], ["C", 0.25, 0.75, 0.2988], ["Si", 0.0, 0.0, 0.2656], ["Si", 0.3, 0.1, 0.2656], ["Si", 0.2, 0.4, 0.2656], ["Si", 0.5, 0.5, 0.2656], ["Si", 0.4, 0.8, 0.2656], ["Si", 0.7, 0.9, 0.2656], ["Si", 0.6, 0.2, 0.2656], ["Si", 0.9, 0.3, 0.2656], ["Si", 0.8, 0.6, 0.2656], ["Si", 0.1, 0.7, 0.2656], ["C", 0.25, 0.25, 0.2324], ["C", 0.35, 0.95, 0.2324], ["C", 0.45, 0.65, 0.2324], ["C", 0.55, 0.35, 0.2324], ["C", 0.65, 0.05, 0.2324], ["C", 0.75, 0.75, 0.2324], ["C", 0.85, 0.45, 0.2324], ["C", 0.95, 0.15, 0.2324], ["C", 0.05, 0.85, 0.2324], ["C", 0.15, 0.55, 0.2324], ["Si", 0.1, 0.2, 0.1992], ["Si", 0.2, 0.9, 0.1992], ["Si", 0.3, 0.6, 0.1992], ["Si", 0.4, 0.3, 0.1992], ["Si", 0.5, 1.0, 0.1992], ["Si", 0.6, 0.7, 0.1992], ["Si", 0.7, 0.4, 0.1992], ["Si", 0.8, 0.1, 0.1992], ["Si", 0.9, 0.8, 0.1992], ["Si", 1.0, 0.5, 0.1992], ["C", 0.15, 0.05, 0.166], ["C", 0.45, 0.15, 0.166], ["C", 0.35, 0.45, 0.166], ["C", 0.65, 0.55, 0.166], ["C", 0.55, 0.85, 0.166], ["C", 0.85, 0.95, 0.166], ["C", 0.75, 0.25, 0.166], ["C", 0.05, 0.35, 0.166], ["C", 0.95, 0.65, 0.166], ["C", 0.25, 0.75, 0.166], ["Si", 0.0, 0.0, 0.1328], ["Si", 0.3, 0.1, 0.1328], ["Si", 0.2, 0.4, 0.1328], ["Si", 0.5, 0.5, 0.1328], ["Si", 0.4, 0.8, 0.1328], ["Si", 0.7, 0.9, 0.1328], ["Si", 0.6, 0.2, 0.1328], ["Si", 0.9, 0.3, 0.1328], ["Si", 0.8, 0.6, 0.1328], ["Si", 0.1, 0.7, 0.1328], ["C", 0.25, 0.25, 0.0996], ["C", 0.35, 0.95, 0.0996], ["C", 0.45, 0.65, 0.0996], ["C", 0.55, 0.35, 0.0996], ["C", 0.65, 0.05, 0.0996], ["C", 0.75, 0.75, 0.0996], ["C", 0.85, 0.45, 0.0996], ["C", 0.95, 0.15, 0.0996], ["C", 0.05, 0.85, 0.0996], ["C", 0.15, 0.55, 0.0996], ["Si", 0.1001, 0.1993, 0.0665], ["Si", 0.1997, 0.9014, 0.0665], ["Si", 0.2984, 0.6035, 0.0669], ["Si", 0.3995, 0.3034, 0.0665], ["Si", 0.5035, 0.0031, 0.065], ["Si", 0.6011, 0.7019, 0.067], ["Si", 0.699, 0.3987, 0.0668], ["Si", 0.7955, 0.0967, 0.0642], ["Si", 0.899, 0.798, 0.0656], ["Si", 0.0019, 0.4974, 0.067], ["C", 0.15, 0.0494, 0.0327], ["C", 0.4516, 0.1573, 0.0319], ["C", 0.3471, 0.456, 0.0342], ["C", 0.6507, 0.5511, 0.0353], ["C", 0.5538, 0.8505, 0.0321], ["C", 0.8444, 0.9436, 0.0297], ["C", 0.745, 0.2499, 0.0315], ["C", 0.0505, 0.3477, 0.0333], ["C", 0.954, 0.6448, 0.0343], ["C", 0.2499, 0.7543, 0.0329], ["Si", 0.9991, 0.9959, 0.0003], ["Si", 0.2988, 0.1083, 0.0017], ["Si", 0.1996, 0.4034, 0.0015], ["Si", 0.4952, 0.5202, 0.0035], ["Si", 0.4009, 0.8068, 0.0016], ["Si", 0.7038, 0.8621, 0.9937], ["Si", 0.5885, 0.2357, 0.9963], ["Si", 0.901, 0.2923, 0.0012], ["Si", 0.8071, 0.5802, 0.0033], ["Si", 0.0999, 0.6991, 0.0012], ["O", 0.9726, 0.019, 0.5451], ["O", 0.6472, 0.9077, 0.9503], ["Sc", 0.514, 0.0235, 0.9224], ["Sc", 0.9037, 0.81, 0.6443], ["Sc", 0.4391, 0.7776, 0.5774], ["O", 0.4724, 0.0639, 0.8671], ["O", 0.4254, 0.6672, 0.6353], ["Sc", 0.9542, 0.146, 0.605], ["O", 0.6737, 0.5569, 0.4198], ["O", 0.0371, 0.5176, 0.5408], ["O", 0.7473, 0.124, 0.6], ["O", 0.5427, 0.0682, 0.6878], ["O", 0.0281, 0.4399, 0.7183], ["O", 0.7837, 0.2515, 0.4242], ["O", 0.3665, 0.306, 0.7803], ["O", 0.3808, 0.1732, 0.6248], ["Sc", 0.8621, 0.9241, 0.4905], ["O", 0.3255, 0.8709, 0.6833], ["O", 0.3305, 0.0242, 0.7697], ["O", 0.3153, 0.2054, 0.4968], ["Sc", 0.4187, 0.3782, 0.4882], ["O", 0.0649, 0.8782, 0.7355], ["O", 0.2068, 0.4627, 0.6309], ["Sc", 0.4251, 0.0253, 0.4902], ["O", 0.1858, 0.5529, 0.4797], ["O", 0.9709, 0.2524, 0.659], ["O", 0.95, 0.6404, 0.4198], ["Si", 0.6041, 0.4647, 0.5671], ["O", 0.512, 0.4049, 0.6058], ["O", 0.2498, 0.2546, 0.9779], ["Sc", 0.1231, 0.157, 0.5196], ["O", 0.0313, 0.7184, 0.5945], ["O", 0.8237, 0.935, 0.6861], ["Sc", 0.4386, 0.1318, 0.8111], ["O", 0.5841, 0.3505, 0.5304], ["Sc", 0.528, 0.8374, 0.6668], ["Sc", 0.6903, 0.0263, 0.7298], ["O", 0.2613, 0.8645, 0.6009], ["O", 0.82, 0.638, 0.7427], ["O", 0.363, 0.3867, 0.7001], ["O", 0.6058, 0.8267, 0.7323], ["O", 0.7237, 0.0733, 0.5073], ["O", 0.0486, 0.6893, 0.6735], ["O", 0.1374, 0.2102, 0.5782], ["Si", 0.6713, 0.6739, 0.725], ["O", 0.2172, 0.7414, 0.4182], ["O", 0.4791, 0.5616, 0.4592], ["Sc", 0.9964, 0.0426, 0.7018], ["O", 0.6817, 0.8381, 0.4461], ["O", 0.7665, 0.7135, 0.9772], ["O", 0.884, 0.9597, 0.4229], ["Sc", 0.0262, 0.6516, 0.7317], ["O", 0.1504, 0.5509, 0.9781], ["Sc", 0.2615, 0.8573, 0.7417], ["Sc", 0.5274, 0.4983, 0.666], ["O", 0.7946, 0.5195, 0.4941], ["O", 0.0508, 0.3562, 0.42], ["O", 0.7656, 0.7876, 0.522], ["Si", 0.1947, 0.5499, 0.5295], ["O", 0.2042, 0.1414, 0.6954], ["O", 0.5726, 0.2753, 0.4558], ["O", 0.3359, 0.4239, 0.4206], ["O", 0.0404, 0.9873, 0.6371], ["O", 0.4468, 0.6616, 0.9781], ["Sc", 0.2604, 0.0178, 0.6436], ["O", 0.6035, 0.1635, 0.9535], ["O", 0.0315, 0.7981, 0.4972], ["O", 0.0523, 0.8475, 0.9777], ["O", 0.8572, 0.1612, 0.7312], ["O", 0.2334, 0.6484, 0.7529], ["Sc", 0.5875, 0.1809, 0.6366], ["O", 0.7792, 0.7972, 0.5979], ["O", 0.4053, 0.859, 0.4477], ["O", 0.7604, 0.4816, 0.5823], ["Sc", 0.154, 0.3463, 0.6805], ["O", 0.5501, 0.5594, 0.7346], ["Sc", 0.1993, 0.6755, 0.6336], ["Sc", 0.8492, 0.336, 0.702], ["O", 0.236, 0.9636, 0.5111], ["O", 0.553, 0.6122, 0.5474], ["Sc", 0.109, 0.8669, 0.5584], ["Sc", 0.2236, 0.7785, 0.481], ["Sc", 0.3973, 0.1753, 0.7284], ["O", 0.576, 0.1343, 0.7677], ["O", 0.4325, 0.1262, 0.4205], ["Sc", 0.7433, 0.2685, 0.494], ["O", 0.5398, 0.3873, 0.9778], ["O", 0.6691, 0.6631, 0.6743], ["O", 0.9514, 0.1457, 0.9779], ["O", 0.3069, 0.4365, 0.5414], ["Sc", 0.3673, 0.4872, 0.7535], ["Sc", 0.9838, 0.4709, 0.4809], ["Sc", 0.6462, 0.6623, 0.4852], ["O", 0.1524, 0.0481, 0.42], ["Sc", 0.3021, 0.3316, 0.5947], ["O", 0.2589, 0.6998, 0.5407], ["Sc", 0.8609, 0.6431, 0.5609], ["Sc", 0.689, 0.9531, 0.5658], ["O", 0.3572, 0.9609, 0.975], ["O", 0.5407, 0.9247, 0.6127], ["O", 0.9628, 0.2734, 0.4959], ["O", 0.8541, 0.4386, 0.9783], ["O", 0.662, 0.3381, 0.6736], ["O", 0.506, 0.909, 0.5333]]}, "definitions": "The barrier for holes is the channel's valence edge less the insulator's, and that for electrons is the insulator's conduction edge less the channel's. By our own rule, the glass's valence edge passes over one filled level for every 20 anions, which in oxides usually puts it 0.2 to 0.7 eV under the highest, and with nitrogen can put it further. Its conduction edge passes over up to as many empty levels that are spread over fewer than ten atoms.", "run_times": ["r²SCAN and HSE06 on the channel's crystal in our DFT code (8 atoms): 9 s on 16 vCPUs (AMD EPYC).", "melt, quench and vibrations of the glass with PET-MAD, 6 runs (107 atoms): 1,843 to 2,151 s each on 4 vCPUs (AMD EPYC).", "r²SCAN relaxation of the glass in our DFT code, 6 runs (107 atoms): 164 to 900 s each on 16 vCPUs (AMD EPYC, Intel Xeon).", "levels of the glass in our DFT code, once with HSE06 and twice with dielectric-dependent PBE0, 6 runs (107 atoms): 231 to 603 s each on 16 vCPUs (AMD EPYC, Intel Xeon).", "melt and quench of the insulator on the channel with PET-MAD, 10 runs (234 atoms): 559 to 1,504 s each on 16 vCPUs (AMD EPYC, Intel Xeon).", "r²SCAN relaxation of the stack in our DFT code, 10 runs (234 atoms): 95 to 248 s each on 16 vCPUs (AMD EPYC, Intel Xeon)."]}